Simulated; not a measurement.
{"formula": "In2Se5", "space_group": "Cc", "property": "Seebeck coefficient against doping and temperature", "of": {"carriers": "holes"}, "method": {"name": "Boltzmann equation at a constant relaxation time, on r²SCAN's bands with spin–orbit coupling and without rVV10", "program": "The DFT code and BoltzTraP2 26.3.1", "known_error": "In our only tests with gaps over 1 eV in r²SCAN, on three oxides and TiCoSb, whose gaps reach 2.2 eV, it fell short of all 14 measured coefficients, typically by a third. Our checks add no k-points between the lines that a note describes, so a value can occasionally be off by several times what they show, above all where many bands cross near an edge, as in a supercell."}, "notes": ["Each mass is that of one parabolic band with as many holes and the same conductivity or Seebeck coefficient.", "The values without an axis are for grains of all orientations side by side. In so low a symmetry the axes are the conductivity's principal ones, which are found anew at each doping and temperature.", "While one sign of carrier conducts, the coefficient depends on how the relaxation time changes with energy, and not on its length. The second set of values has scattering in proportion to the density of states, which in doped crystals missed measurements by more, nearly always falling short, and sometimes had the wrong sign.", "The highest power factor is sought among the dopings of 10¹⁷ to 10²¹ per cm³ that give the coefficient the carriers' own sign, and leave the Fermi level within 0.5 eV of the gap.", "Doping only moves the Fermi level in the static crystal's bands, which is crude at 10²¹ per cm³. Phonon drag and polarons are left out, and whether the crystal can be so doped or so heated isn't calculated.", "The remaining notes are on the crystal's structure and ground state.", "The gap in r²SCAN+rVV10 is typically 20 to 30% too narrow, by our tests."], "values": {"net_doping_per_cm3": [1e+18, 1e+19, 1e+20, 1e+21], "seebeck_coefficient_microvolt_per_K": {"300 K": [594, 396, 205, 64], "600 K": [680, 482, 286, 107], "900 K": [721, 525, 327, 137]}, "seebeck_coefficient_with_scattering_by_density_of_states_microvolt_per_K": {"300 K": [546, 349, 156, 32], "600 K": [629, 431, 236, 77], "900 K": [657, 483, 287, 110]}, "seebeck_coefficient_by_axis_microvolt_per_K": {"best conducting": {"300 K": [598, 400, 210, 78], "600 K": [694, 496, 301, 124], "900 K": [737, 540, 342, 151]}, "second": {"300 K": [574, 376, 182, 18], "600 K": [639, 441, 243, 52], "900 K": [672, 478, 280, 86]}, "third": {"300 K": [642, 444, 249, 72], "600 K": [705, 506, 308, 107], "900 K": [728, 534, 335, 134]}}, "conductivity_over_relaxation_time_1e18_per_ohm_m_s": {"300 K": [0.017, 0.17, 1.7, 12], "600 K": [0.013, 0.13, 1.3, 10], "900 K": [0.011, 0.11, 1.1, 9.0]}, "conductivity_over_relaxation_time_by_axis_1e18_per_ohm_m_s": {"best conducting": {"300 K": [0.028, 0.27, 2.7, 21], "600 K": [0.023, 0.23, 2.3, 20], "900 K": [0.02, 0.2, 2.0, 18]}, "second": {"300 K": [0.019, 0.19, 1.7, 7.8], "600 K": [0.011, 0.11, 1.1, 6.0], "900 K": [0.0076, 0.075, 0.72, 4.6]}, "third": {"300 K": [0.0051, 0.052, 0.56, 6.1], "600 K": [0.0055, 0.055, 0.55, 5.0], "900 K": [0.0049, 0.048, 0.48, 4.2]}}, "undoped_seebeck_coefficient_microvolt_per_K": {"900 K": -548}, "undoped_seebeck_coefficient_with_scattering_by_density_of_states_microvolt_per_K": {"900 K": -777}, "undoped_seebeck_coefficient_by_axis_microvolt_per_K": {"best conducting": {"900 K": -720}, "second": {"900 K": -272}, "third": {"900 K": -537}}, "undoped_conductivity_over_relaxation_time_1e18_per_ohm_m_s": {"900 K": 0.00099}, "undoped_conductivity_over_relaxation_time_by_axis_1e18_per_ohm_m_s": {"best conducting": {"900 K": 0.0014}, "second": {"900 K": 0.00084}, "third": {"900 K": 0.00072}}, "undoped_carriers_of_each_sign_per_cm3": {"900 K": 1.6e+16}, "fermi_level_below_the_valence_band_top_eV": {"300 K": [-0.12, -0.06, 0.01, 0.13], "600 K": [-0.29, -0.17, -0.05, 0.11], "900 K": [-0.49, -0.31, -0.13, 0.09]}, "conductivity_mass_in_electron_masses": {"300 K": [1.6, 1.6, 1.7, 2.4], "600 K": [2.1, 2.1, 2.2, 2.7], "900 K": [2.6, 2.6, 2.6, 3.1]}, "seebeck_mass_in_electron_masses": {"300 K": [2.2, 2.2, 2.2, 2.2], "600 K": [2.1, 2.1, 2.1, 2.0], "900 K": [2.0, 2.0, 2.0, 1.8]}, "highest_power_factor_over_relaxation_time_1e10_W_per_m_K2_s": {"300 K": 7.5, "600 K": 15, "900 K": 18}, "doping_at_that_power_factor_per_cm3": {"300 K": 2e+20, "600 K": 4e+20, "900 K": 6e+20}, "seebeck_coefficient_at_that_power_factor_microvolt_per_K": {"300 K": 148, "600 K": 172, "900 K": 183}, "gap_of_these_bands_eV": 1.43}, "structure": {"cell": {"a": 4.091, "b": 15.516, "c": 12.247, "beta": 93.76}, "sites": [["In", "4a", 0, -0.0025, 0], ["In", "4a", 0.0418, 0.3797, 0.1914], ["Se", "4a", 0.0438, 0.0156, 0.7234], ["Se", "4a", 0.0786, 0.311, 0.6002], ["Se", "4a", 0.405, 0.3442, 0.4496], ["Se", "4a", 0.4629, 0.2765, 0.7476], ["Se", "4a", 0.4907, 0.1058, 0.4704]], "relaxed_in": "r²SCAN+rVV10", "starting_structure": "a guess, made by putting other elements into another crystal's structure, and relaxing or resizing it with learned potentials"}, "ground_state": {"method": "r²SCAN+rVV10", "program": "dft", "energy_above_hull_meV_per_atom": 19, "magnetic_order": "none"}, "notes_on_the_results": {"notes": ["The bands have a gap of 1.43 eV, against a gap of 1.44 eV without spin–orbit coupling.", "The sums count the calculated bands' states within 1.2 eV of the band edges, with BoltzTraP2's limit on the Fermi function's argument (fd._FD_XMAX) set to 60. For the second set, our script finds the mean squared velocity at each energy in bins of 0.005 meV, on up to eight randomly shifted k-meshes.", "BoltzTraP2 interpolated the bands from 865 k-points that symmetry leaves distinct, and misses further points near the edges by about 1 meV. The crystal's lattice planes lie up to 12.2 Å apart, so each k-point near a band edge was put on a line of 16 across the zone, at right angles to those planes. As a check, the sums were repeated with lines of half as many, and with a Fourier series that is smoother from one line to the next, each time with other random shifts. That changes the given tables of Seebeck coefficients and conductivities by 3% or less, with a coefficient's size taken as at least 86 μV/K and at most 500.", "At 900 K and light doping, the undoped crystal's own electrons and holes shrink the second set's values. Those values then hang on the gap.", "The undoped values hang on the gap, and the coefficient above all on the assumption that electrons and holes have the same relaxation time. At 900 K they hold only for a perfect crystal, since a real one's defects can outnumber so few carriers. At 300 and 600 K so few carriers cross the gap that they aren't given.", "The remaining notes are on the crystal's structure and ground state.", "An estimate puts this formula's other structure higher. It rests on a stored DFT result in the DFT code's r²SCAN, shifted by a fit to the scale of the DFT code's r²SCAN+rVV10. Only the shift depends on a structure that a learned potential relaxed."]}, "run_times": {"this_property": ["r²SCAN single point (14 atoms, 24 k-points): 18 s on 4 vCPUs (AMD EPYC).", "r²SCAN single point (14 atoms, 108 k-points): 15 s on 16 vCPUs (AMD EPYC).", "r²SCAN single point with band energies (14 atoms, 24 k-points, bands at 66 k-points): 22 s on 16 vCPUs (AMD EPYC).", "r²SCAN single point with band energies, 2 runs (14 atoms, 24 k-points): 28 s (bands at 16 k-points) and 28 s (bands at 15 k-points) on 4 vCPUs (AMD EPYC).", "r²SCAN+SOC single point with band energies, 3 runs (14 atoms, 24 k-points): from 50 s (bands at 38 k-points) to 1.8 min (bands at 121 k-points) on 16 vCPUs, summing to 3.5 min.", "r²SCAN+SOC single point with band energies, 4 runs (14 atoms, 24 k-points, bands at 176 k-points): 3.1 to 9.0 min each on 16 vCPUs (Intel Xeon), summing to 24 min.", "BoltzTraP2, band interpolation and Boltzmann transport, 3 runs (14 atoms, 28 bands): from 17 s (435 irreducible k-points) to 23 s (865 irreducible k-points) on 4 vCPUs (AMD EPYC), summing to 59 s.", "Together these used 7.6 vCPU-hours."]}}